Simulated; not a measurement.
{"formula": "Na4NiMn3S8", "space_group": "R-3m", "property": "Bader charges", "method": {"name": "r²SCAN, with Bader's analysis of the density", "program": "our DFT code", "known_error": "In our tests on over 100 crystals, our DFT code's and VASP's mean charges of an element differed by 0.01 e in the median, and by about 0.3 e at most, in perchlorates, where our DFT code's match a calculation with all the electrons."}, "notes": ["Sites are numbered by element in the order of the structure's list, and are given only where an element's atoms differ by 0.05 e or more.", "A Bader charge is not an oxidation state: in a salt it's usually smaller, and in an alloy it also counts how the atoms share the space.", "Our own script averages the atoms' charges, and gives any maximum of the density on a bond between two like atoms of a non-metal or metalloid to those atoms.", "Electrons between the atoms, as in an electride, count as an atom's unless the density has a maximum there.", "The remaining notes are on the crystal's structure and ground state.", "Without a U, r²SCAN can turn an insulating sulfide or selenide with moments into a metal, as r²SCAN did GaV₄S₈ in our tests, though most such metals had no gap in HSE06 either.", "r²SCAN can give a metal moments that are too large, or that the real one lacks, and can choose the wrong order."], "values": {"mean_charges_e": {"Na": 0.85, "Ni": 0.89, "Mn": 1.37, "S": -1.05}, "charges_of_unlike_sites_e": {"S1": -1.1, "S2": -1.03}, "mean_basin_volumes_Å3": {"Na": 9.0, "Ni": 10.6, "Mn": 9.8, "S": 26.4}}, "structure": {"cell": {"a": 7.15, "c": 19.444}, "sites": [["Na", "3a", 0, 0, 0], ["Na", "9e", 0.5, 0, 0], ["Ni", "3b", 0, 0, 0.5], ["Mn", "9d", 0.5, 0, 0.5], ["S", "6c", 0, 0, 0.2377], ["S", "18h", 0.1648, 0.8352, 0.1012]], "relaxed_in": "r²SCAN", "starting_structure": "a calculated one from the Alexandria database"}, "ground_state": {"method": "r²SCAN", "program": "our DFT code", "energy_above_hull_meV_per_atom": 25, "magnetic_order": "ferrimagnetic"}, "run_times": {"this_property": ["Our DFT code, r²SCAN single point with Bader charges (16 atoms, 800 k-points, spin-polarised): 96 s on 16 vCPUs (Intel Xeon)."]}}